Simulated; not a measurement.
{"series": "Light atoms in amorphous Ti₃₅Si₂₂N₄₃", "what_changes": "the guest", "about": "These values are gathered from the members' own records, and the series may have further members that aren't given here. A pair of members is compared in the methods that have both. The methods disagree on it if two put it in opposite orders, each by more than any stated margin, and it's otherwise too close to tell if one is within that margin. Signs are counted likewise. A percentage is null where the mean size is within the margin. Agreement between methods doesn't show that they're right.", "quantities": [{"quantity": "the solution energy at a cell's lowest site, from the element's gas (or diamond, or α-boron), in eV", "methods_and_checks": ["Plane-wave PAW DFT in VASP 6.6.1, as means over periodic cells of 100 to 120 atoms that learned potentials quenched. The learned potential PET-MAD-S 1.6 mapped the guest's sites and hops. r²SCAN chose among them, and relaxed the lowest site and the highest saddle. PBEsol and RPBE are single points on those structures, scaled to their own volumes of the host, and may themselves prefer others. No value includes vibrations, and the search can miss a lower site or chain. Between the cells of one glass, the activation energy of diffusion has a standard deviation of about 15%. The solution energy's is 0.06 eV for H in alloys and 0.2 eV in nitrides and carbides (of a typical 0.4 eV), 0.2 to 0.3 eV for N, O and F (about 10%), 0.3 to 0.4 eV for B, C and Cl (35 to 50%), and 0.2, 0.45 and 0.7 eV for He, S and Ar (about 20%). Br's is 0.7 eV, as large as its typical value. A smaller difference between two hosts may be chance. This sort of case hasn't been checked against measurements. For H in metallic glasses, the same calculation mostly gave barriers that were too high, by 30 to 80%, and too low a D."], "members": [{"member": "H", "r²SCAN": -0.38, "PBEsol": -0.44, "RPBE": -0.18}, {"member": "He", "note": "Its record lists doubts.", "r²SCAN": 0.42, "PBEsol": 0.4, "RPBE": 0.56}, {"member": "B", "note": "Its record lists doubts.", "r²SCAN": -0.29, "PBEsol": -0.15, "RPBE": -0.12}, {"member": "C", "note": "Its record lists doubts.", "r²SCAN": -0.38, "PBEsol": -0.12, "RPBE": -0.21}, {"member": "N", "note": "The chain is one on which the added N atom itself travels. Trading places with the host's own N wasn't searched, and may be easier. Its record lists doubts.", "r²SCAN": -2.07, "PBEsol": -1.97, "RPBE": -1.38}, {"member": "O", "note": "Its record lists doubts.", "r²SCAN": -4.54, "PBEsol": -4.3, "RPBE": -3.79}, {"member": "F", "note": "Its record lists doubts.", "r²SCAN": -4.41, "PBEsol": -4.19, "RPBE": -3.78}, {"member": "S", "note": "Its record lists doubts.", "r²SCAN": -2.19, "PBEsol": -2.41}, {"member": "Cl", "note": "Its record lists doubts."}, {"member": "Ar", "note": "The mean activation energies are over only 1 of the 3 cells. Its record lists doubts.", "r²SCAN": 2.24, "PBEsol": 1.87, "RPBE": 2.62}, {"member": "Br", "note": "The mean activation energies are over only 1 of the 3 cells. Its record lists doubts.", "r²SCAN": -1.03, "PBEsol": -1.29, "RPBE": -0.45}]}, {"quantity": "the activation energy of permeation: the highest saddle on the lowest endless chain, from the element's gas (or diamond, or α-boron), in eV", "methods_and_checks": ["Plane-wave PAW DFT in VASP 6.6.1, as means over periodic cells of 100 to 120 atoms that learned potentials quenched. The learned potential PET-MAD-S 1.6 mapped the guest's sites and hops. r²SCAN chose among them, and relaxed the lowest site and the highest saddle. PBEsol and RPBE are single points on those structures, scaled to their own volumes of the host, and may themselves prefer others. No value includes vibrations, and the search can miss a lower site or chain. Between the cells of one glass, the activation energy of diffusion has a standard deviation of about 15%. The solution energy's is 0.06 eV for H in alloys and 0.2 eV in nitrides and carbides (of a typical 0.4 eV), 0.2 to 0.3 eV for N, O and F (about 10%), 0.3 to 0.4 eV for B, C and Cl (35 to 50%), and 0.2, 0.45 and 0.7 eV for He, S and Ar (about 20%). Br's is 0.7 eV, as large as its typical value. A smaller difference between two hosts may be chance. This sort of case hasn't been checked against measurements. For H in metallic glasses, the same calculation mostly gave barriers that were too high, by 30 to 80%, and too low a D."], "members": [{"member": "H", "r²SCAN": 1.07, "PBEsol": 0.83, "RPBE": 1.17}, {"member": "He", "note": "Its record lists doubts.", "r²SCAN": 2.77, "PBEsol": 2.55, "RPBE": 2.8}, {"member": "B", "note": "Its record lists doubts.", "r²SCAN": 2.05, "PBEsol": 1.87, "RPBE": 1.93}, {"member": "C", "note": "Its record lists doubts.", "r²SCAN": 2.33, "PBEsol": 2.42, "RPBE": 2.26}, {"member": "N", "note": "The chain is one on which the added N atom itself travels. Trading places with the host's own N wasn't searched, and may be easier. Its record lists doubts.", "r²SCAN": 0.46, "PBEsol": 0.29, "RPBE": 0.87}, {"member": "O", "note": "Its record lists doubts.", "r²SCAN": -2.12, "PBEsol": -2.01, "RPBE": -1.5}, {"member": "F", "note": "Its record lists doubts.", "r²SCAN": -1.86, "PBEsol": -1.67, "RPBE": -1.36}, {"member": "S", "note": "Its record lists doubts.", "r²SCAN": 1.33, "PBEsol": 0.9, "RPBE": 1.51}, {"member": "Cl", "note": "Its record lists doubts.", "r²SCAN": 2.27, "PBEsol": 1.88, "RPBE": 2.53}, {"member": "Ar", "note": "The mean activation energies are over only 1 of the 3 cells. Its record lists doubts.", "r²SCAN": 7.53, "PBEsol": 6.87, "RPBE": 7.47}, {"member": "Br", "note": "The mean activation energies are over only 1 of the 3 cells. Its record lists doubts.", "r²SCAN": 4.62, "PBEsol": 4.25, "RPBE": 4.8}], "agreement": {"margin": 0.05, "all methods": {"on_each_member's_sign": {"agree": 11, "disagree": 0}, "on_each_pair's_order": {"agree": 53, "disagree": 1, "too_close_to_tell": 1}}, "PBEsol against r²SCAN": {"on_each_member's_sign": {"agree": 11, "disagree": 0}, "on_each_pair's_order": {"agree": 54, "disagree": 0, "too_close_to_tell": 1}, "mean_difference": -0.206, "mean_absolute_difference_as_percent_of_the_mean_size": 10.7, "mean_absolute_difference_in_changes_between_members_as_percent_of_their_mean_size": 9.8}, "RPBE against r²SCAN": {"on_each_member's_sign": {"agree": 11, "disagree": 0}, "on_each_pair's_order": {"agree": 54, "disagree": 1}, "mean_difference": 0.185, "mean_absolute_difference_as_percent_of_the_mean_size": 8.9, "mean_absolute_difference_in_changes_between_members_as_percent_of_their_mean_size": 9.4}}}, {"quantity": "the activation energy of diffusion: the highest saddle on the lowest endless chain, over the lowest site, in eV", "methods_and_checks": ["Plane-wave PAW DFT in VASP 6.6.1, as means over periodic cells of 100 to 120 atoms that learned potentials quenched. The learned potential PET-MAD-S 1.6 mapped the guest's sites and hops. r²SCAN chose among them, and relaxed the lowest site and the highest saddle. PBEsol and RPBE are single points on those structures, scaled to their own volumes of the host, and may themselves prefer others. No value includes vibrations, and the search can miss a lower site or chain. Between the cells of one glass, the activation energy of diffusion has a standard deviation of about 15%. The solution energy's is 0.06 eV for H in alloys and 0.2 eV in nitrides and carbides (of a typical 0.4 eV), 0.2 to 0.3 eV for N, O and F (about 10%), 0.3 to 0.4 eV for B, C and Cl (35 to 50%), and 0.2, 0.45 and 0.7 eV for He, S and Ar (about 20%). Br's is 0.7 eV, as large as its typical value. A smaller difference between two hosts may be chance. This sort of case hasn't been checked against measurements. For H in metallic glasses, the same calculation mostly gave barriers that were too high, by 30 to 80%, and too low a D."], "members": [{"member": "H", "r²SCAN": 1.45, "PBEsol": 1.27, "RPBE": 1.35}, {"member": "He", "note": "Its record lists doubts.", "r²SCAN": 2.35, "PBEsol": 2.15, "RPBE": 2.25}, {"member": "B", "note": "Its record lists doubts.", "r²SCAN": 2.34, "PBEsol": 2.02, "RPBE": 2.04}, {"member": "C", "note": "Its record lists doubts.", "r²SCAN": 2.71, "PBEsol": 2.54, "RPBE": 2.47}, {"member": "N", "note": "The chain is one on which the added N atom itself travels. Trading places with the host's own N wasn't searched, and may be easier. Its record lists doubts.", "r²SCAN": 2.53, "PBEsol": 2.26, "RPBE": 2.25}, {"member": "O", "note": "Its record lists doubts.", "r²SCAN": 2.42, "PBEsol": 2.29, "RPBE": 2.29}, {"member": "F", "note": "Its record lists doubts.", "r²SCAN": 2.56, "PBEsol": 2.52, "RPBE": 2.43}, {"member": "S", "note": "Its record lists doubts.", "r²SCAN": 3.53, "PBEsol": 3.31, "RPBE": 3.21}, {"member": "Cl", "note": "Its record lists doubts.", "r²SCAN": 3.95, "PBEsol": 3.57, "RPBE": 3.64}, {"member": "Ar", "note": "The mean activation energies are over only 1 of the 3 cells. Its record lists doubts.", "r²SCAN": 4.6, "PBEsol": 4.05, "RPBE": 4.16}, {"member": "Br", "note": "The mean activation energies are over only 1 of the 3 cells. Its record lists doubts.", "r²SCAN": 4.88, "PBEsol": 4.85, "RPBE": 4.72}], "agreement": {"margin": 0.05, "all methods": {"on_each_member's_sign": {"agree": 11, "disagree": 0}, "on_each_pair's_order": {"agree": 49, "disagree": 0, "too_close_to_tell": 6}}, "PBEsol against r²SCAN": {"on_each_member's_sign": {"agree": 11, "disagree": 0}, "on_each_pair's_order": {"agree": 51, "disagree": 0, "too_close_to_tell": 4}, "mean_difference": -0.226, "mean_absolute_difference_as_percent_of_the_mean_size": 7.5, "mean_absolute_difference_in_changes_between_members_as_percent_of_their_mean_size": 14.3}, "RPBE against r²SCAN": {"on_each_member's_sign": {"agree": 11, "disagree": 0}, "on_each_pair's_order": {"agree": 49, "disagree": 0, "too_close_to_tell": 6}, "mean_difference": -0.228, "mean_absolute_difference_as_percent_of_the_mean_size": 7.5, "mean_absolute_difference_in_changes_between_members_as_percent_of_their_mean_size": 10.7}}}]}